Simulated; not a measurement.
{"formula": "Fe2(OH)3Cl", "space_group": "C2/m", "property": "band gap and magnetic moments under pressure", "method": {"name": "r²SCAN+U (U = 2.5 eV on Fe), from cells of slightly less and more volume with the shape and atoms relaxed, at 0 K", "program": "dft", "known_error": "In our tests of r²SCAN on nine mostly stiff crystals without moments, the gap's dE/d ln V was on average 1.0 eV from the measured one and its dE/dP 7 meV per GPa, though a soft crystal's error per GPa can be many times that, and those tests say nothing of a magnet's slopes."}, "notes": ["The remaining notes are on the crystal's structure and ground state.", "In our tests on oxides, the gap in r²SCAN with a U missed measured ones by 0.5 eV on average, and was about as often too wide as too narrow.", "r²SCAN+U can choose the wrong magnetic order, or give one to a crystal that really has none.", "With a U, an order of the d orbitals can distort a crystal far more than it really does."], "caution": "Some of these results are doubtful; see the notes after them.", "structure": {"cell": {"a": 10.452, "b": 7.084, "c": 6.349, "beta": 119.04}, "sites": [["Fe", "2a", 0, 0, 0], ["Fe", "2c", 0, 0, 0.5], ["Fe", "4e", 0.25, 0.25, 0], ["O", "4i", 0.2275, 0, 0.1694], ["O", "8j", 0.0328, 0.1988, 0.7652], ["H", "4i", 0.2683, 0, 0.3423], ["H", "8j", 0.0342, 0.3035, 0.2747], ["Cl", "4i", 0.2888, 0, 0.7265]], "relaxed_in": "r²SCAN+U (U = 2.5 eV on Fe)", "starting_structure": "a calculated one from the Materials Cloud three-dimensional crystals database, as copied in the data set Massive Atomic Diversity"}, "values": {"gap_slope_with_pressure_meV_per_GPa": 33.6, "gap_slope_with_log_volume_eV": -1.72, "least_direct_gap_slope_with_log_volume_eV": -1.62, "log_moment_slope_with_log_volume": 0.04, "hydrostatic_bulk_modulus_GPa": 51.1}, "ground_state": {"method": "r²SCAN+U", "program": "dft", "energy_above_hull_meV_per_atom": 0, "band_gap_eV": 2.57, "magnetic_order": "ferrimagnetic"}, "notes_on_the_results": {"notes": ["With 2% less and more volume (steps of 0.02 in ln V), and the shape and atoms relaxed, in the same magnetic order, the pressure changes by +1.07 and −0.98 GPa, which is a bulk modulus of 51.1 GPa. Each 1% of volume changes a by 0.28%, b by 0.39% and c by 0.31%, and the angles too.", "The r²SCAN+U gap changes by +35 meV when squeezed and by −34 meV when stretched, so dE/d ln V is −1.72 eV and dE/dP is 33.6 meV per GPa.", "The least direct gap changes by +33 meV when squeezed and by −31 meV when stretched, so its dE/d ln V is −1.62 eV and its dE/dP is 31.6 meV per GPa.", "The integral of the spin density's size, which is 0.86 μB per atom, changes by −0.07% when squeezed and by +0.07% when stretched, so d ln m/d ln V is 0.04.", "Its elastic constants didn't settle whether the structure is mechanically stable, and these results are for it with its symmetry kept.", "The remaining notes are on the crystal's structure and ground state.", "The crystal's relaxation began in space group R-3m with 18 atoms in the primitive cell, and didn't keep that symmetry.", "Its opposed Fe moments are equal, as in an antiferromagnet, and it counts as ferrimagnetic only because no symmetry relates their sites."]}, "run_times": {"this_property": ["r²SCAN+U relaxation in a fixed cell, 7 runs (18 atoms, 192 k-points, spin-polarised): from 32 s (2 steps) to 81 s (6 steps) on 16 vCPUs (AMD EPYC), summing to 6.9 min.", "r²SCAN+U single point with band energies, 3 runs (18 atoms, 192 k-points, bands at 69 k-points, spin-polarised): 23 to 30 s each on 16 vCPUs (AMD EPYC), summing to 81 s.", "Together these used 2.2 vCPU-hours."]}}